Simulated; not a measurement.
{"formula": "Sr2MgPt2", "space_group": "Immm", "property": "optical response and colour of a metal", "method": {"name": "r²SCAN", "program": "dft", "known_error": "In our tests on 21 metals, its reflectance near 633 nm missed the measured one by 4 percentage points in the median, but by 19 to 28 in copper, TiN and AuAl₂, and in an earlier test by 38 in VN."}, "notes": ["The spectrum is that of independent particles, without local fields or spin–orbit coupling. The free electrons' damping isn't calculated, but taken as 0.1 eV. The transitions between bands are smeared by 0.1 eV, and their lifetimes, which would smooth peaks and dips, are left out.", "A reflectance is a flat surface's at normal incidence, and the colour is that of its mirror reflection in daylight. They and ε are means over polarisations. The film is free-standing and has that mean ε, and the sunlight is AM1.5G. The sphere is far smaller than the wavelength, and a value for a range is a mean over photon energy. The dip is the lowest clear local minimum from 390 to 750 nm, and its place is only rough.", "The lowest plasmon is taken as the first energy at which ε₁ rises through zero with an ε₂ under 2, or under 5 if that zero is sharp. The strongest peak of energy loss can lie far higher."], "structure": {"cell": {"a": 4.398, "b": 5.962, "c": 9.411}, "sites": [["Sr", "4i", 0, 0, 0.3019], ["Mg", "2b", 0, 0.5, 0.5], ["Pt", "4g", 0, 0.2642, 0]], "relaxed_in": "r²SCAN", "starting_structure": "a calculated one, made by putting other elements into a structure from the Materials Project or the Crystallography Open Database and relaxing it with the learned potential PET-OMat"}, "values": {"unscreened_plasma_energy_of_free_electrons_eV": 4.6, "least_unscreened_plasma_energy_over_polarisations_eV": 3.59, "polarisation_of_plasmon_and_onset": "along b", "lowest_plasmon_eV": 6.74, "interband_onset_eV": null, "reflectance_percent": {"450 nm": 38, "550 nm": 42, "633 nm": 51, "650 nm": 52}, "permittivity_at_633_nm": {"ε1": -2.9, "ε2": 9.8}, "dip_in_reflectance": {"wavelength_nm": 500, "reflectance_percent": 35}, "interband_ε2": {"0.5 eV": 16, "0.75 eV": 33, "1 eV": 24, "1.25 eV": 15, "1.5 eV": 14, "2 eV": 9.4, "3 eV": 7.9, "5 eV": 4.9}, "plasmonic_quality_−ε1/ε2_at_633_nm": 0.29, "colour_CIELAB": {"L*": 71, "a*": 8, "b*": 6, "C*": 10}, "sunlight_absorbed_by_an_opaque_piece_percent": 46, "daylight_through_a_10_nm_film_percent": 45, "width_of_hyperbolic_range_eV": 0.0, "absorption_of_a_small_sphere_in_water_um2_per_um3": {"400 to 700 nm": 24, "700 to 1350 nm": 8.9}, "mean_interband_ε2_from_800_to_2500_nm": 22}, "ground_state": {"method": "r²SCAN", "program": "dft", "energy_above_hull_meV_per_atom": 10, "magnetic_order": "none"}, "notes_on_the_results": {"notes": ["The free electrons' plasma energy is 4.60 eV (4.8 along a, 5.2 along b and 3.6 along c). The plasmon is given for light polarised along b, where the crystal conducts best. With the transitions between bands, the lowest plasmon lies at 6.74 eV, where that polarisation's ε₁ rises through zero and ε₂, with the free electrons' part, is 1.5. By axis, the lowest plasmons are: 2.37 eV along a, 6.74 eV along b and 7.67 eV (a zero at 1.64 eV is too damped) along c.", "Up to 8 eV, the mean ε₂ of the transitions between bands has local peaks of 34 at 0.8 eV and 8.2 at 4.4 eV. For light polarised along b, the ε₂ of the transitions between bands is already over 1 at 0.3 eV, the lowest energy that is looked at, so no onset is given. A clear window, in which it stays under 1 just above the plasmon, is looked for only where the plasmon lies under 5 eV.", "At 633 nm, by axis, ε is −5.9 + 6.1i along a, −3.7 + 15i along b and 0.91 + 8.1i along c. Depending on the polarisation, it reflects 61% along a, 55% along b and 37% along c, a contrast of 25 points by the unrounded values.", "Between 0.5 and 5 eV, a small sphere of it in water absorbs with its most prominent peak at 2.22 eV, where its cross-section for each volume is 30 μm² per μm³ and ε is −2.3 + 4.5i for the polarisation that absorbs most. By 5 eV that cross-section has risen further, to 111. The sphere's plasmon needs ε₁ near −3.5 and a small ε₂.", "From 1.65 eV to 4.65 eV, ε₁ is negative for one polarisation and positive for another, and that is the widest of several such stretches. But to count as hyperbolic it has to be larger in size than ε₂ in both, and no such range is 0.05 eV wide. Within that stretch it comes nearest at 3.88 eV, where ε is −1.1 + 7.8i along a, −4.2 + 4.6i along b and 5.7 + 5.7i along c."]}, "run_times": {"this_property": ["r²SCAN single point with independent-particle optics (5 atoms, 576 k-points, 288-point k-mesh for the optics, 89 bands, k·p interpolation between the k-points): 63 s on 4 vCPUs (AMD EPYC)."]}}